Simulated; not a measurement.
{"formula": "FeGe2", "space_group": "Fm-3m", "property": "surface energy and work function", "of": {"face": "(1 1 1)", "termination": "Ge, with Fe at 0.83 Å beneath it as cut"}, "method": {"name": "r²SCAN on a slab", "program": "dft", "known_error": "In our r²SCAN tests on four faces of Fe and Ni, work functions were 0.25 to 1.0 eV too low, and Fe's mean surface energy matched measurement; other magnets' are untested."}, "notes": ["The slab was started in the crystal's magnetic order, and no other was tried at the face.", "The surface stress is rough: in our test on one face of a metal, it went from 0.8 to 1.9 N/m with the mesh and the thickness.", "The moments are sizes, for each element's outermost atoms, however deep those lie. Each is within a sphere whose radius is about 0.4 of its atom's shortest bond, so a change in that bond at the face changes the value by that alone.", "The cut breaks 13.8 Fe–Ge (2.50 Å) bonds per nm², for the two new faces together.", "The slab is bare and stoichiometric. A learned potential (PET-OMat) chose its cut and starting positions, from which r²SCAN relaxed it. A reconstruction may have been missed, and no other thickness was tried.", "The remaining notes are on the crystal's structure and ground state.", "r²SCAN puts the magnetic metals Cr, Fe and Co too low in energy beside many of their compounds, so one that has been made can seem unstable, most of all where that element is among its competing phases.", "r²SCAN can give a metal moments that are too large, or that the real one lacks, and can choose the wrong order."], "caution": "The crystal's structure or ground state is in some doubt; see the notes after the results.", "structure": {"cell": {"a": 5.78}, "sites": [["Fe", "4a", 0, 0, 0], ["Ge", "8c", 0.25, 0.25, 0.25]], "relaxed_in": "r²SCAN", "starting_structure": "a guess, made by putting other elements into a known structure and scaling its cell", "slab": {"atoms": 24, "thickness_A": 13.3, "surface_cell": {"a": 4.1, "b": 7.05, "gamma": 90.0}}}, "values": {"surface_energy_J_per_m2": 0.68, "work_function_eV": 4.77, "tensile_surface_stress_averaged_over_directions_N_per_m": 1.1, "outer_atoms_move_out_from_slab_middle_A": {"Ge": -0.04}, "moment_within_spheres_of_topmost_atoms_μB": {"Fe": 2.46}, "their_moment_within_spheres_in_the_crystal_μB": {"Fe": 2.26}}, "ground_state": {"method": "r²SCAN", "program": "dft", "energy_above_hull_meV_per_atom": 244, "magnetic_order": "antiferromagnetic"}, "notes_on_the_results": {"notes": ["The remaining notes are on the crystal's structure and ground state.", "Another structure of this formula, one from the Materials Project in space group I4/mcm, lies 115 meV per atom below the crystal.", "In its magnetic order, a distortion strains the crystal by up to 0.8%, which is averaged out in the structure that is given."]}, "run_times": {"this_property": ["The learned potential PET-OMat, first guess at the structure, which DFT may not use (6 atoms): 9 s on 4 vCPUs (AMD EPYC).", "The learned potential PET-OMat, screening and relaxations of candidate slabs, 3 runs (at most 96 atoms): from 44 s (1 face) to 3.5 min (7 faces) on 16 vCPUs, summing to 5.3 min.", "r²SCAN relaxation in a fixed cell, 4 runs (spin-polarised, cell with vacuum): from 28 s (18 atoms, 63 k-points, 5 steps) to 4.5 min (36 atoms, 30 k-points, 10 steps) on 16 vCPUs (AMD EPYC), summing to 6.8 min.", "r²SCAN single point, 8 runs (spin-polarised): from 18 s (12 atoms, 1,120 k-points) to 3.9 min (36 atoms, 56 k-points, cell with vacuum) on 16 vCPUs, summing to 9.2 min.", "Together these used 5.7 vCPU-hours.", "These runs were for 4 cuts of its faces together."]}}